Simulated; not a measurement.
{"formula": "BaB2S4", "space_group": "R-3c", "property": "refractive index and optical absorption", "method": {"name": "r²SCAN+rVV10 by independent particles, moved to HSE06's gap, without excitons, local fields, phonons or spin–orbit coupling", "program": "dft", "known_error": "In our tests on 54 crystals with direct gaps over 1.2 eV, it missed the refractive index measured below the gap by 3% on average, while Abbe numbers were about a quarter too high, and absorption near the edge was often only half the measured."}, "notes": ["Local fields, which are strong in a molecule or a molecular ion, would lower the index most along its bonds, and can halve the birefringence.", "The onsets share the error of HSE06's gap. In our tests on 150 semiconductors to which it gave 1 to 4 eV, HSE06 missed the measured gap by 0.3 eV on average, and was up to about 1 eV too narrow in ionic ones.", "Coordinates of k are in the reciprocal axes of the conventional cell.", "The remaining notes are on the crystal's structure and ground state.", "The gap in r²SCAN+rVV10 is typically 20 to 30% too narrow, by our tests."], "caution": "The crystal's structure or ground state is in some doubt; see the notes after the results.", "values": {"refractive_index_at_long_wavelengths": 2.1, "electronic_permittivity": 4.4, "refractive_index_at_589_nm": 2.19, "refractive_index_at_589_nm_by_polarisation": {"across c": 2.32, "along c": 1.9}, "birefringence_at_long_wavelengths": 0.359, "birefringence_at_589_nm": 0.418, "abbe_number": 17, "onset_of_direct_absorption_at_1_per_μm_eV": 3.99, "onset_above_band_gap_eV": 0.1, "onset_of_direct_absorption_at_10_per_μm_eV": 4.11, "direct_absorption_at_589_nm_per_μm": 0, "efficiency_of_an_ideal_solar_cell_0.5_μm_thick_by_direct_absorption_percent": 0.0}, "structure": {"cell": {"a": 8.822, "c": 44.863}, "sites": [["Ba", "6a", 0, 0, 0.25], ["Ba", "12c", 0, 0, 0.1506], ["B", "36f", 0.0314, 0.2129, 0.4597], ["S", "36f", 0.0332, 0.2269, 0.5422], ["S", "36f", 0.0374, 0.2796, 0.7971]], "relaxed_in": "r²SCAN+rVV10", "starting_structure": "a calculated one from the Open Quantum Materials Database"}, "ground_state": {"method": "r²SCAN+rVV10", "program": "dft", "energy_above_hull_meV_per_atom": 32, "magnetic_order": "none"}, "notes_on_the_results": {"notes": ["Every transition is moved up by 0.66 eV, which makes the least direct gap 3.97 eV, as in HSE06. The band gap in HSE06 is 3.90 eV, and without phonons nothing is absorbed between the two.", "The transition across r²SCAN+rVV10's least direct gap, at a point near k = (0.25, 0.38, 1), is weak: its Kane energy 2|p|²/m is 0.11 eV, as a mean over polarisations (0.12 across c and 0.08 along c). That is summed over the 2 transitions within about 0.03 eV of the lowest. The first transition at that point whose mean Kane energy is 1 eV or more lies 0.24 eV higher.", "The polarisations' onsets lie close together: their spread, from where one reaches 1 per μm to where all do, is 0.04 eV.", "Up to 11 eV, the mean ε₂, smoothed by 0.1 eV, has peaks of 6.1 at 4.5 eV and 6.6 at 8.0 eV.", "The remaining notes are on the crystal's structure and ground state.", "The crystal lies 32 meV per atom above another structure of this formula, a measured one (COD 1510637) in space group Cc."]}, "run_times": {"this_property": ["HSE06 single point with band energies (42 atoms, 16 k-points, bands at 5 k-points): 47 s on 32 vCPUs (AMD EPYC).", "r²SCAN+rVV10 single point with independent-particle optics (42 atoms, 25 k-points, 334 bands, k·p interpolation between the k-points): 42 s on 16 vCPUs (AMD EPYC).", "r²SCAN+rVV10 single point with independent-particle optics (42 atoms, 25 k-points, 1 k-point for the optics, 112 empty bands): 35 s on 16 vCPUs (AMD EPYC).", "Together these used 46 vCPU-minutes."]}}